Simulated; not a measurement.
{"formula": "Pb3ZrTi2O9", "space_group": "Pmm2", "property": "point defect", "of": {"defect": "Ti vacancy"}, "method": {"name": "HSE06 supercell at one k-point, with the atoms held where r²SCAN left them after a search in PBEsol, and corrected for its size", "program": "VASP 6.6.1, with our DFT code for the band gap and the permittivities, and pydefect 0.10.1 for the correction"}, "notes": ["Charges from +2 to −4 were calculated, in a supercell of 90 atoms whose images lie 9.6 Å apart. There, at one mean-value k-point, away from Γ, VASP relaxed 52 defect structures with PBEsol, and then, with r²SCAN, the best at each charge that the defect held. A relaxation stops, often at its first step in the second functional, once it is predicted to gain under 4 meV more in the first or 8 meV in the second, and that gain is counted. One that runs out of steps may have up to 50 meV left. The size correction (after Kumagai and Oba) uses a static permittivity of 18 to 131 by axis.", "Each charge's spin was chosen at a k-point that splits degenerate levels, and in PBEsol unless another came close there, so a higher one may be the true one. Only the nearest neighbours are listed, so longer bonds may be left out.", "In such a compound of Pb and Ti, HSE06's gap may be too wide as well as too narrow, and the levels' depths err with it.", "The remaining notes are on the crystal's structure and ground state.", "The gap in r²SCAN is typically 20 to 30% too narrow, by our tests."], "caution": "Some of these results are doubtful; see the notes after them.", "structure": {"cell": {"a": 3.965, "b": 11.792, "c": 4.367}, "sites": [["Pb", "1a", 0, 0, 0], ["Pb", "2g", 0, 0.3251, 0.0011], ["Zr", "1d", 0.5, 0.5, 0.5586], ["Ti", "2h", 0.5, 0.1622, 0.5511], ["O", "1b", 0, 0.5, 0.6613], ["O", "1c", 0.5, 0, 0.6529], ["O", "1d", 0.5, 0.5, 0.1114], ["O", "2g", 0, 0.1625, 0.6438], ["O", "2h", 0.5, 0.163, 0.1517], ["O", "2h", 0.5, 0.3231, 0.6486]], "relaxed_in": "r²SCAN", "starting_structure": "a calculated one from the Materials Project"}, "values": {"host_band_gap_eV": 3.39, "stable_charges": null, "transition_levels": [{"charges": "+1/0", "above_valence_band_eV": null, "below_conduction_band_eV": null}, {"charges": "0/-4", "above_valence_band_eV": 0.7, "below_conduction_band_eV": 2.69}]}, "ground_state": {"method": "r²SCAN", "program": "our DFT code", "energy_above_hull_meV_per_atom": 23, "magnetic_order": "none"}, "notes_on_the_results": {"notes": ["VASP then ran HSE06 on six of the defect's structures and on the perfect cell, with the atoms held. Those are the states that were stable in r²SCAN or might become so. The valence-band top is the perfect cell's highest level, moved by r²SCAN's step from its k-point to the true top, and the gap of 3.4 eV is HSE06's by our DFT code. These values leave out spin–orbit coupling, which narrows the ground state's gap by 0.02 eV.", "A hybrid can put a charge's structures and spins in another order than r²SCAN does, and tends to favour bonds between anions. So any other one that r²SCAN had relaxed was to be repeated too, if by r²SCAN's differences of energy it would come within 0.2 eV of being stable in HSE06, within 0.5 eV at a charge that HSE06 hadn't yet run, or within 0.8 eV where it has more such bonds than r²SCAN's choice. That added two runs, at a charge of +2 and 0, but none of them changes the stable states. One further state at a charge of +2 was left out, since r²SCAN holds its carriers only loosely. It may be stable all the same.", "As the Fermi level rises through the gap, the defect's charge seems to go from +1 to 0, then −4. (+1/0) isn't settled, and came out 0.23 eV above the valence-band top and 3.16 eV below the conduction-band bottom. (0/−4) lies 0.70 eV above the valence-band top and 2.69 eV below the conduction-band bottom. It takes more than one electron at once (negative U), and there the charge −1 lies 0.05 eV higher, −2 lies 0.25 eV higher and −3 lies 0.64 eV higher.", "At a charge of −4, one Pb atom nearby moves 1.1 Å towards the site, and then has 3 O at 2.21 to 2.41 Å. At a charge of 0, with two unpaired electrons and 91% of the atoms' spin on two O, one O atom nearby moves 1.2 Å, and then has 1 O at 1.24 Å. At a charge of +1, with one unpaired electron and 79% of the atoms' spin on two O, one O atom nearby moves 1.7 Å, into the empty site, and then has 2 O at 1.31 to 1.41 Å.", "At a charge of 0, HSE06 leaves a force of 2.0 eV/Å, net of any in the perfect cell, on an atom, so that state might gain up to some tenths of an eV by relaxing.", "At a charge of +2 at least one starting structure didn't settle, or rearranged the whole cell, and is left out. At a charge of −2 or above, the vacancy's holes can bond the anions around it in many ways. So further starting structures brought those anions together, or moved one towards the empty site. The most promising new structures, if any, were also relaxed in r²SCAN, and count where it finds them clearly lower. A still lower one isn't ruled out.", "These further numbers aren't settled. In r²SCAN, a state at a charge of +2 lies 0.35 eV below the two that cross at (+1/0). That study leaves it out, since it can't put a further, loosely held hole on the same footing as the trapped first one, and the hybrid hasn't tested that charge. That leaves the list of stable charges and the level (+1/0) unsettled.", "Another form of this crystal is 2 meV per atom lower, so this one may be unstable to a distortion that this supercell can't hold."], "on_the_method": {"known_error": "This sort of defect wasn't checked systematically, but donors' levels deeper than 0.1 eV were 0.3 eV from measured ones on average, and anion vacancies' 0.5 eV."}}, "run_times": {"this_property": ["Our DFT code, r²SCAN single point (15 atoms, 50 k-points): 11 s on 4 vCPUs (AMD EPYC).", "Our DFT code, HSE06 single point with band energies (15 atoms, 50 k-points, bands at 5 k-points): 1.9 min on 16 vCPUs (AMD EPYC).", "Our DFT code, r²SCAN single point with band energies (15 atoms, 96 k-points, bands at 4 k-points): 15 s on 4 vCPUs (AMD EPYC).", "Our DFT code, r²SCAN DFPT Γ-point phonons, permittivity and Born charges with their ground state (15 atoms, 72 k-points, further k-points of its own for the field's response): 53 s on 16 vCPUs (AMD EPYC).", "Our DFT code, r²SCAN DFPT Γ-point phonons with their ground state (15 atoms, 288 k-points): 2.2 min on 16 vCPUs (AMD EPYC).", "pydefect, finite-size charge corrections, 55 runs: 2 to 20 s each on 4 vCPUs, summing to 3.3 min.", "Its runs, timed or not, include those on the perfect crystal, and the semilocal search for the defect's structures."]}}